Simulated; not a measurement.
{"formula": "Co2FeSi", "space_group": "P4/mmm", "property": "phonon-limited electrical resistivity", "method": {"name": "Harmonic phonons and their coupling to each spin's electrons by linear response in PBEsol, without spin–orbit coupling, and then the Boltzmann equation with the spins held in the ground state's order, whose result our own script scales to the converged plasma energies", "program": "dft", "known_error": "It leaves out magnons and disorder of the spins, and in our tests it gave 0.24 to 0.79 times the measured resistivities of seven magnets that are ordered at 300 K, and Fe's current a polarisation of 21%, against 77% measured in a film (arXiv:2412.20531)."}, "notes": ["The mesh of phonons stands for a supercell 11 Å wide.", "The resistivity that is given without an axis is the inverse of the conductivity's mean over directions, any mean free path is a mean too, and each plasma energy a root mean square.", "Magnons and disorder of the spins are left out. They add to the resistivity and mix the two spins' currents, the more so the nearer the ordering temperature is, which isn't calculated here.", "A magnet's phonons are interpolated plainly, with no correction from the mesh for the Fermi surface, which can put λ a fifth or more off.", "These numbers are for spins that are held in order, which can itself make directions differ. If the real crystal orders only below 300 K, or not at all, then at 300 K its current isn't polarised, and any disordered moments may scatter more than the phonons do.", "It's in PBEsol since we don't run r²SCAN's linear response on magnets.", "The remaining notes are on the crystal's structure and ground state.", "r²SCAN puts the magnetic metals Cr, Fe and Co too low in energy beside many of their compounds, so one that has been made can seem unstable, most of all where that element is among its competing phases.", "r²SCAN can give a metal moments that are too large, or that the real one lacks, and can choose the wrong order."], "caution": "Some of these results are doubtful; see the notes after them.", "structure": {"cell": {"a": 3.944, "c": 2.829}, "sites": [["Co", "2e", 0, 0.5, 0.5], ["Fe", "1a", 0, 0, 0], ["Si", "1c", 0.5, 0.5, 0]], "relaxed_in": "r²SCAN", "starting_structure": "a calculated one from the Alexandria database"}, "values": {"resistivity_300K_microohm_cm": 13, "resistivity_by_axis_300K_microohm_cm": {"a": 12, "c": 17}, "current_weighted_mean_free_path_300K_nm": 11, "currents_spin_polarisation_towards_the_majority_percent": 64, "largest_size_of_that_polarisation_along_any_direction_percent": 70, "carriers_by_spin": {"majority": {"plasma_energy_eV": 4.0, "states_at_fermi_level_per_eV_per_atom": 0.18, "electron_phonon_coupling_lambda": 0.22, "transport_electron_phonon_coupling": 0.25}, "minority": {"plasma_energy_eV": 2.4, "states_at_fermi_level_per_eV_per_atom": 0.4, "electron_phonon_coupling_lambda": 0.4, "transport_electron_phonon_coupling": 0.4}}}, "ground_state": {"method": "r²SCAN", "program": "dft", "energy_above_hull_meV_per_atom": 50, "magnetic_order": "ferromagnetic"}, "notes_on_the_results": {"notes": ["The values aren't for the structure given, but for the one to which it relaxes again in PBEsol, where its volume is 2.6% smaller and its cell's proportions change by 2%. The moments within its atoms' spheres are 14% below the ground state's, and its net moment is 5.19 μB per formula unit, against the ground state's 5.85.", "The current is shared between the spins by Ziman's formula, as if only phonons scattered, and no collision flipped a spin. Its polarisation is then +64% in the mean over directions, and runs from +48% to +70% with the direction.", "Any mean free path isn't scaled to the converged plasma energies, and its convergence wasn't checked. With an eighth of the points on the mesh for the Fermi surface, the resistivity differs by up to 3%. For any spin that carries much of the current, the full mesh's density of states is within 3% of the converged one. The phonons' own mesh wasn't refined. At q = (0.5, 0, 0), q = (0.5, 0, 0.5), q = (0.5, 0.5, 0) and q = (0.5, 0.5, 0.5) in the reciprocal axes of the cell that is given, where a distortion would double the primitive cell, the phonons are merely interpolated, so an instability there could be missed.", "The remaining notes are on the crystal's structure and ground state.", "The crystal lies 50 meV per atom above another structure of this formula, one from the Materials Project in space group Fm-3m."]}, "run_times": {"this_property": ["PBEsol single point (4 atoms, 200 k-points, spin-polarised): 7 s on 4 vCPUs (Intel Xeon).", "PBEsol relaxation (4 atoms, 882 k-points, spin-polarised, 7 steps): 13 s on 4 vCPUs (Intel Xeon).", "PBEsol relaxation (4 atoms, 4,608 k-points, spin-polarised, 6 steps): 14 s on 16 vCPUs (Intel Xeon).", "PBEsol DFPT electron–phonon coupling with its ground state and Boltzmann resistivity (4 atoms, 972 k-points, 36-point q-mesh, 18,432-point fine k- and q-mesh, spin-polarised): 14 min on 60 vCPUs (Intel Xeon).", "Together these used 15 vCPU-hours."]}}